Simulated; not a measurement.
{"material": "amorphous Co₈₃Zr₁₇", "nominal_atomic_percent": {"Co": 83.0, "Zr": 17.0}, "how_its_cells_were_made": "The learned potential PET-OMat-S 1.0 cooled 4 melts of about 100 atoms (starting temperature 1600 to 1800 K) at 13 to 14 K/ps, with its pressure corrected to DFT's, to 45% of their starting temperature, and then to 300 K in a few ps. VASP, in r²SCAN at one k-point, with collinear spin from a ferromagnetic start, then relaxed each glass's atoms and volume at 0 K. So fast a quench leaves more disorder than a real glass has, and the composition may really crystallise or unmix.", "cell": "Number 3 of 3. One cell's values scatter about the glass's.", "atoms_in_the_cell": {"Co": 84, "Zr": 17}, "structure": {"method": "A learned potential's quench, relaxed in r²SCAN by VASP.", "cubic_cell_side_angstrom": 10.869, "positions_angstrom": {"Co": [[2.84, 1.53, 10.73], [10.16, 10.0, 7.43], [5.9, 8.63, 4.23], [4.19, 6.9, 4.06], [4.41, 1.93, 8.73], [10.55, 0.96, 6.07], [4.6, 2.04, 1.91], [4.22, 8.93, 2.68], [0.17, 0.33, 3.72], [6.54, 6.35, 4.39], [0.99, 6.45, 1.85], [10.6, 1.51, 8.87], [4.23, 10.27, 8.42], [0.72, 2.39, 0.32], [6.7, 9.07, 1.35], [0.2, 5.36, 6.26], [9.1, 7.96, 8.95], [5.22, 3.16, 10.84], [1.02, 0.18, 1.23], [2.07, 3.95, 5.26], [1.05, 9.64, 5.61], [9.25, 5.68, 9.74], [9.48, 5.16, 1.13], [7.82, 6.95, 0.25], [7.74, 9.81, 3.83], [10.79, 7.55, 4.52], [2.59, 5.21, 3.45], [9.74, 9.63, 4.83], [10.16, 1.98, 2.18], [2.03, 7.79, 3.55], [6.13, 0.09, 2.54], [9.11, 6.02, 7.4], [5.25, 7.2, 6.28], [9.25, 4.03, 3.23], [5.84, 7.13, 2.18], [8.09, 10.67, 6.45], [6.4, 0.44, 8.03], [4.15, 8.0, 8.25], [4.38, 5.67, 7.79], [2.83, 9.95, 10.18], [6.05, 2.09, 3.84], [6.12, 0.1, 5.18], [8.91, 9.05, 0.32], [0.27, 5.34, 3.96], [7.14, 4.0, 4.34], [1.86, 4.88, 7.93], [1.84, 8.77, 7.84], [9.13, 10.57, 2.16], [7.38, 4.45, 10.7], [5.82, 4.13, 8.72], [9.77, 0.88, 0.12], [3.34, 3.15, 7.03], [3.46, 6.77, 1.73], [2.07, 8.68, 1.27], [3.58, 4.1, 9.31], [0.27, 6.58, 8.62], [10.45, 7.24, 0.24], [4.61, 4.92, 5.49], [10.47, 4.07, 8.39], [7.12, 6.26, 8.68], [0.17, 2.81, 4.38], [9.5, 3.26, 10.44], [1.62, 2.89, 9.16], [0.03, 8.99, 2.33], [8.6, 10.65, 9.09], [0.8, 2.86, 6.82], [3.41, 10.74, 1.54], [7.12, 2.11, 9.54], [10.65, 7.87, 6.78], [4.01, 2.76, 4.63], [0.44, 4.06, 2.02], [0.55, 4.89, 10.46], [8.87, 5.88, 4.74], [8.1, 3.97, 8.43], [2.08, 1.2, 5.27], [4.47, 8.57, 0.29], [8.72, 1.7, 7.65], [5.8, 9.39, 6.83], [6.87, 5.3, 6.52], [2.1, 10.11, 3.38], [7.46, 5.35, 2.25], [7.64, 0.11, 0.3], [4.31, 0.89, 6.4], [4.16, 0.47, 3.81]], "Zr": [[0.26, 9.54, 9.89], [7.92, 7.98, 6.14], [6.6, 8.83, 9.31], [2.78, 4.29, 0.81], [5.28, 0.45, 10.74], [5.3, 6.04, 10.63], [5.08, 4.55, 2.77], [6.17, 2.66, 6.57], [7.49, 2.49, 1.54], [2.15, 2.08, 2.8], [8.74, 7.59, 2.75], [2.34, 6.69, 6.09], [2.4, 6.98, 9.96], [8.54, 1.36, 4.32], [1.97, 0.56, 7.79], [9.16, 3.71, 6.02], [3.58, 9.4, 5.55]]}}, "density": {"method": "The volume that VASP's r²SCAN gave after the learned potential's quench.", "known_error": "Against 31 measured amorphous metals it was 3% high on average, and its root-mean-square error in a change was 9%.", "g_per_cm3": 8.41}}